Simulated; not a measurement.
{"formula": "Sr3Ni4Al2", "space_group": "C2/m", "property": "relaxed structure and formation energy", "method": {"name": "r²SCAN", "program": "dft", "known_error": "On alloys and other crystals with few anions or none in our tests, it missed measured formation enthalpies by 0.05 eV per atom and volumes by 1.5% on average. Its competing phases and elements may have used any of our builds. Put on one zero, their energies agreed within 0.13 meV per atom in nine of ten, but about one magnetic run in fifty ended in another state."}, "notes": ["A learned potential took the relaxation's first steps, and DFT finished it. No distortion of lower symmetry was looked for, except any that an order of spins or orbitals brings, so the crystal may be unstable against one.", "The hull is built from a list of measured and predicted phases of these elements, in the same method. Most of those were relaxed by a learned potential and then loosely by DFT, which in a few left the potential's cell as it was.", "In our tests the cohesive energies of 22 transition metals missed by 0.4 eV per atom on average, and a compound carries its elements' errors in proportion.", "The states at the Fermi level are averaged over about 0.1 eV.", "A label such as Sr1 counts that element's sites, in the structure's order.", "The formation energy is relative to fcc Sr (ferromagnetic in r²SCAN, unlike the real metal; the moments lower that metal by about 8 meV per Sr atom), ferromagnetic fcc Ni and fcc Al.", "Our list of phases has no other structure of this formula, so none was compared."], "structure": {"cell": {"a": 11.029, "b": 4.147, "c": 8.603, "beta": 101.36}, "sites": [["Sr", "2a", 0, 0, 0], ["Sr", "4i", 0.3811, 0, 0.6151], ["Ni", "4i", 0.1049, 0, 0.6642], ["Ni", "4i", 0.2546, 0, 0.9177], ["Al", "4i", 0.3174, 0, 0.2054]], "relaxed_in": "r²SCAN", "before_relaxation": {"source": "a calculated one from the Alexandria database", "space_group": "C2/m", "cell": {"a": 11.029, "b": 4.207, "c": 8.571, "beta": 101.73}, "sites": [["Sr", "2a", 0, 0, 0], ["Sr", "4i", 0.3795, 0, 0.6166], ["Ni", "4i", 0.1001, 0, 0.6587], ["Ni", "4i", 0.255, 0, 0.9171], ["Al", "4i", 0.3194, 0, 0.2081]]}}, "values": {"formation_energy_eV_per_atom": -0.231, "energy_above_hull_meV_per_atom": 112, "cohesive_energy_eV_per_atom": 3.7, "band_gap_eV": 0.0, "states_at_fermi_level_per_eV_per_atom": 0.58, "unenhanced_sommerfeld_coefficient_mJ_per_K2_per_mol_of_atoms": 1.37, "density_g_per_cm3": 4.75, "volume_Å3_per_atom": 21.43, "magnetic_order": "none", "dimensions_of_bonding": 3, "is_polar": false, "nearest_neighbours_Å": {"Ni–Al": 2.39, "Sr–Ni": 3.03}, "neighbours": {"Sr1": "8 Ni (2 at 3.03, 2 at 3.32 and 4 at 3.37 Å), 6 Al (4 at 3.59 and 2 at 3.60 Å) and 4 Sr at 3.91 Å", "Sr2": "6 Ni (1 at 3.16, 3 at 3.19 and 2 at 3.20 Å), 4 Al (1 at 3.38, 1 at 3.46 and 2 at 3.58 Å) and 5 Sr (1 at 3.58, 2 at 3.79 and 2 at 3.91 Å)", "Ni1": "2 Al at 2.43 Å, 1 Ni at 2.46 Å and 6 Sr at 3.16 to 3.32 Å [1 more Ni at 3.28 Å]", "Ni2": "3 Al (2 at 2.39 and 1 at 2.44 Å), 3 Ni (1 at 2.46 and 2 at 2.52 Å) and 4 Sr (1 at 3.03, 1 at 3.19 and 2 at 3.37 Å)", "Al": "5 Ni (2 at 2.39, 2 at 2.43 and 1 at 2.44 Å) and 7 Sr at 3.38 to 3.60 Å"}, "lowest_mixture_of_other_formulas": [{"formula": "Ni2Al", "space_group": "Pmma", "share_of_atoms": 0.667, "formation_energy_eV_per_atom": -0.515, "structure_is_by_analogy": true}, {"formula": "Sr", "share_of_atoms": 0.333}], "energy_above_that_mixture_meV_per_atom": 112}, "notes_on_the_results": {"notes": ["No lower state came from starting with parallel or opposed spins."]}, "run_times": {"relaxation_and_ground_state": ["The learned potential PET-OMat, first guess at the structure, which DFT may not use (9 atoms): 8 s on 4 vCPUs (Intel Xeon).", "r²SCAN single point, 3 runs (9 atoms): from 17 s (200 k-points, light settings) to 24 s (192 k-points, light settings) on 4 vCPUs (Intel Xeon), summing to 60 s.", "r²SCAN single point, 9 runs: from 7 s (9 atoms, 200 k-points, spin-polarised, light settings) to 14 s (18 atoms, 96 k-points, spin-polarised, light settings) on 16 vCPUs, summing to 88 s.", "r²SCAN relaxation, 2 runs (9 atoms, 5 steps): 13 s (200 k-points) and 24 s (480 k-points) on 16 vCPUs.", "r²SCAN single point with band energies (9 atoms, 240 k-points, bands at 353 k-points): 25 s on 16 vCPUs (Intel Xeon).", "Together these used 45 vCPU-minutes."]}}